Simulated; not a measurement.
{"material": "Li(110) on ZrC(110) (rock salt structure)", "family": "metal films on conducting carbides and nitrides", "design": {"metal": "Li(110)", "substrate": "ZrC(110)"}, "interface": "Li(110) on ZrC(110) (rock salt structure)", "metal_structure": "bcc", "model": "A clean film on a clean face, at 0 K. It is strained to a common cell with at least six of its atoms to a layer, and never to a smaller one or a multiple of that, even where the two lattices match, so it usually meets the face at many different sites. The work of adhesion is the work to part them, or twice the metal's surface energy if that is less. The contact angle follows from it by the Young–Dupré equation.", "method": "r²SCAN+rVV10 with PAW, in the DFT code. The learned potential PET-MAD searched for the face's reconstruction and the film's placing, and DFT relaxed the lowest that it found, with the ceramic's lower half held and the film's outer layers rigid. There is no dipole correction. The film was laid on two reconstructions. The first is from a search of the face's smallest cell, and the second is the lowest that fits this cell from further searches, of larger cells too. The work is counted from the more stable interface, which is the first, to the lower of the two bare slabs and of the two free films. The structures, the distances and the work before the sides relax are that interface's. The ceramic's surface energy is that of the lowest reconstruction that PET-MAD found in short searches of the face's smallest cell and of larger ones, by r²SCAN+rVV10, with its own PAW datasets and a smooth cutoff centred on 390 eV. It was relaxed on the slab's top, and the underside's share was taken off, so that the value is for a slab with it on both faces. A longer search might lower it. Each material's crystal, the ceramic's surface energy and the metal's were calculated once beforehand, and aren't among this design's timed runs. The crystals are from the DFT code, and a surface energy whose method isn't given above is from the DFT code.", "check_against_measurements": {"summary": "The work of adhesion was compared with published wetting, mostly read at second hand (Samsonov 1980, Xiao 1996, Nicholas 1998, Frage 2002, and others). Nearly all is of liquid drops, whose works were divided by 0.78, the median ratio of the liquids' measured tensions to the calculated surface energies. Only six pairs on these crystals were scored, too few for a verdict. Changes between Ag, Cu, Co and Ni on TiN were 0.89 J/m² off, against 1.68 for predicting none. The one change of substrate was 2.7 J/m² off, against a single doubtful angle for Co on ZrN, so the least change is supported only for a change of metal. On TiN and TiC, Ag, Cu, Co and Sn came out 0.5 to 1.2 J/m² too high. Pairs that reacted in the laboratory or were disputed were left out, though some are allowed here, such as Co on TiC. The angle was not scored, and the height is unchecked. Those six are all on the rock salt structure. Two that were found later, Cu on Mo₂C and Ag on Ti₂SnC, were missed by 0.1 and 0.2 J/m². The second was calculated to wet fully, so its value is just twice silver's surface energy. The other structures are unchecked, as are films of Sb, Bi and compounds.", "properties": {"work of adhesion": {"bar": "missed, with an error in a change of 1.30 J/m² where at most 0.45 was allowed, on 4 independent changes where 8 were needed", "least_change_taken_as_resolved": "1.5 J/m²"}}}, "caution": "Some of these results are doubtful; see the notes after them.", "work_of_adhesion_J_per_m2": 1.1, "work_to_part_J_per_m2": 2.03, "work_to_part_before_sides_relax_J_per_m2": 2.78, "work_to_part_by_PET_MAD_J_per_m2": null, "given_back_as_sides_relax_J_per_m2": null, "contact_angle_degrees": 0, "metal_surface_energy_J_per_m2": 0.55, "ceramic_surface_energy_mean_of_both_faces_J_per_m2": 3.29, "first_layer_above_highest_ceramic_atom_angstrom": 1.97, "first_layer_to_nearest_ceramic_atom": {"Li–Zr": {"least_angstrom": 2.95, "mean_angstrom": 3.0, "film_atoms": 11, "film_atoms_near_the_least": 11, "near_means_within_angstrom": 0.35}, "Li–C": {"least_angstrom": 2.06, "mean_angstrom": 2.71, "film_atoms": 11, "film_atoms_near_the_least": 6, "near_means_within_angstrom": 0.35}}, "in_the_top_angstrom_of_a_cell_of_the_bare_face": "1 C and 1 Zr, for the reconstruction under the film", "area_angstrom2": 93.8, "film_principal_strains": [-0.0002, -0.0002], "angle_as_laid_between_film_shortest_in_plane_bond_and_face_shortest_repeat_degrees": 25.2, "k_mesh": [5, 2, 1], "structure_relaxed_by_PET_MAD": {"cell_angstrom": [[3.326, 4.703, 0.0], [-13.302, 9.406, 0.0], [0.0, 0.0, 27.453]], "elements": ["Zr", "Zr", "Zr", "Zr", "Zr", "Zr", "C", "C", "C", "C", "C", "C", "Zr", "Zr", "Zr", "Zr", "Zr", "Zr", "C", "C", "C", "C", "C", "C", "Zr", "Zr", "Zr", "Zr", "Zr", "Zr", "C", "C", "C", "C", "C", "C", "Zr", "Zr", "Zr", "Zr", "Zr", "Zr", "C", "C", "C", "C", "C", "C", "Zr", "Zr", "Zr", "Zr", "Zr", "Zr", "C", "C", "C", "C", "C", "C", "Li", "Li", "Li", "Li", "Li", "Li", "Li", "Li", "Li", "Li", "Li", "Li", "Li", "Li", "Li", "Li", "Li", "Li", "Li", "Li", "Li", "Li", "Li", "Li", "Li", "Li", "Li", "Li", "Li", "Li", "Li", "Li", "Li", "Li", "Li", "Li", "Li", "Li", "Li", "Li", "Li", "Li", "Li", "Li"], "positions_angstrom": [[-8.311, 11.759, 5.546], [-4.986, 7.056, 5.546], [-8.311, 7.056, 5.546], [-1.66, 7.056, 5.546], [-11.637, 11.759, 5.546], [-1.66, 2.353, 5.546], [-8.315, 9.406, 5.5], [-4.989, 4.703, 5.5], [-4.989, 9.406, 5.5], [-1.664, 4.703, 5.5], [-11.64, 9.406, 5.5], [1.662, 4.703, 5.5], [-9.976, 9.407, 7.051], [-6.65, 4.704, 7.051], [-6.65, 9.407, 7.051], [-3.324, 4.704, 7.051], [-13.301, 9.407, 7.051], [0.001, 4.704, 7.051], [-9.975, 11.759, 7.003], [-6.65, 7.056, 7.003], [-9.975, 7.056, 7.003], [-3.324, 7.056, 7.003], [0.001, 2.353, 7.003], [-3.324, 2.353, 7.003], [-8.314, 11.758, 8.739], [-4.988, 7.054, 8.739], [-8.314, 7.054, 8.739], [-1.663, 7.054, 8.739], [1.663, 2.352, 8.739], [-1.663, 2.352, 8.739], [-8.314, 9.406, 8.739], [-4.988, 4.703, 8.739], [-4.988, 9.406, 8.739], [-1.663, 4.703, 8.739], [-11.639, 9.406, 8.739], [1.663, 4.703, 8.739], [-9.984, 9.404, 10.445], [-6.654, 4.702, 10.458], [-6.653, 9.405, 10.442], [-3.326, 4.7, 10.458], [-0.002, -0.003, 10.452], [-0.001, 4.705, 10.45], [-9.981, 11.756, 10.45], [-6.647, 7.05, 10.456], [-9.978, 7.052, 10.446], [-3.324, 7.052, 10.462], [0.004, 2.349, 10.448], [-3.326, 2.349, 10.453], [-8.317, 11.746, 11.923], [-4.987, 7.049, 11.939], [-8.316, 7.063, 11.928], [-1.658, 7.053, 11.937], [-11.644, 11.762, 11.932], [-1.651, 2.349, 11.918], [-8.324, 9.401, 12.02], [-4.99, 4.692, 12.066], [-5.007, 9.409, 12.092], [-1.661, 4.698, 12.076], [-11.64, 9.402, 12.093], [1.658, 4.712, 12.051], [-6.594, 14.081, 13.427], [-5.223, 11.31, 14.891], [-3.434, 14.107, 13.399], [-8.185, 16.114, 14.871], [-8.393, 11.967, 14.881], [-11.354, 16.532, 14.943], [-10.028, 14.092, 13.435], [-13.322, 18.816, 13.479], [-9.969, 18.842, 13.468], [-16.636, 18.832, 13.436], [-15.507, 21.42, 14.904], [-3.783, 14.77, 16.944], [-3.959, 11.773, 17.295], [-4.269, 8.653, 17.07], [-6.597, 16.35, 17.256], [-6.765, 13.344, 16.934], [-9.289, 17.964, 16.926], [-9.761, 14.71, 16.992], [-11.998, 19.1, 16.989], [-13.062, 16.379, 17.108], [-14.823, 19.352, 16.867], [-15.44, 16.672, 15.13], [-5.412, 14.19, 19.496], [-5.714, 11.197, 19.496], [-2.691, 12.907, 19.496], [-8.133, 15.472, 19.496], [-8.435, 12.48, 19.496], [-10.854, 16.755, 19.496], [-11.156, 13.762, 19.496], [-13.574, 18.038, 19.496], [-10.551, 19.748, 19.496], [-16.295, 19.32, 19.496], [-13.272, 21.03, 19.496], [-3.9, 15.045, 21.952], [-4.202, 12.052, 21.952], [-4.505, 9.059, 21.952], [-6.621, 16.328, 21.952], [-6.923, 13.335, 21.952], [-9.342, 17.61, 21.952], [-9.644, 14.617, 21.952], [-12.063, 18.893, 21.952], [-12.365, 15.9, 21.952], [-14.784, 20.175, 21.952], [-15.086, 17.183, 21.952]]}, "structure_relaxed_by_DFT": {"cell_angstrom": [[3.326, 4.703, 0.0], [-13.302, 9.406, 0.0], [0.0, 0.0, 27.453]], "elements": ["Zr", "Zr", "Zr", "Zr", "Zr", "Zr", "C", "C", "C", "C", "C", "C", "Zr", "Zr", "Zr", "Zr", "Zr", "Zr", "C", "C", "C", "C", "C", "C", "Zr", "Zr", "Zr", "Zr", "Zr", "Zr", "C", "C", "C", "C", "C", "C", "Zr", "Zr", "Zr", "Zr", "Zr", "Zr", "C", "C", "C", "C", "C", "C", "Zr", "Zr", "Zr", "Zr", "Zr", "Zr", "C", "C", "C", "C", "C", "C", "Li", "Li", "Li", "Li", "Li", "Li", "Li", "Li", "Li", "Li", "Li", "Li", "Li", "Li", "Li", "Li", "Li", "Li", "Li", "Li", "Li", "Li", "Li", "Li", "Li", "Li", "Li", "Li", "Li", "Li", "Li", "Li", "Li", "Li", "Li", "Li", "Li", "Li", "Li", "Li", "Li", "Li", "Li", "Li"], "positions_angstrom": [[-8.311, 11.759, 5.546], [-4.986, 7.056, 5.546], [-8.311, 7.056, 5.546], [-1.66, 7.056, 5.546], [-11.637, 11.759, 5.546], [-1.66, 2.353, 5.546], [-8.315, 9.406, 5.5], [-4.989, 4.703, 5.5], [-4.989, 9.406, 5.5], [-1.664, 4.703, 5.5], [-11.64, 9.406, 5.5], [1.662, 4.703, 5.5], [-9.976, 9.407, 7.051], [-6.65, 4.704, 7.051], [-6.65, 9.407, 7.051], [-3.324, 4.704, 7.051], [-13.301, 9.407, 7.051], [0.001, 4.704, 7.051], [-9.975, 11.759, 7.003], [-6.65, 7.056, 7.003], [-9.975, 7.056, 7.003], [-3.324, 7.056, 7.003], [0.001, 2.353, 7.003], [-3.324, 2.353, 7.003], [-8.314, 11.758, 8.739], [-4.988, 7.054, 8.739], [-8.314, 7.054, 8.739], [-1.663, 7.054, 8.739], [1.663, 2.352, 8.739], [-1.663, 2.352, 8.739], [-8.314, 9.406, 8.739], [-4.988, 4.703, 8.739], [-4.988, 9.406, 8.739], [-1.663, 4.703, 8.739], [-11.639, 9.406, 8.739], [1.663, 4.703, 8.739], [-9.979, 9.407, 10.409], [-6.649, 4.702, 10.418], [-6.654, 9.407, 10.405], [-3.324, 4.701, 10.419], [-0.004, 0.0, 10.416], [-0.002, 4.707, 10.413], [-9.982, 11.76, 10.446], [-6.647, 7.051, 10.445], [-9.98, 7.055, 10.439], [-3.326, 7.056, 10.455], [0.001, 2.35, 10.445], [-3.329, 2.353, 10.447], [-8.317, 11.74, 11.929], [-4.991, 7.047, 11.94], [-8.315, 7.071, 11.927], [-1.661, 7.053, 11.945], [-11.646, 11.771, 11.94], [-1.658, 2.35, 11.926], [-8.322, 9.406, 11.992], [-4.983, 4.691, 12.052], [-5.007, 9.417, 12.104], [-1.66, 4.698, 12.053], [-11.638, 9.41, 12.111], [1.651, 4.716, 12.031], [-6.551, 14.065, 13.378], [-5.103, 11.074, 14.87], [-3.448, 14.099, 13.35], [-8.164, 15.817, 14.879], [-8.386, 12.114, 14.911], [-11.374, 16.489, 14.971], [-10.052, 14.08, 13.387], [-13.294, 18.84, 13.438], [-9.966, 18.823, 13.427], [-16.604, 18.829, 13.38], [-15.368, 21.52, 14.906], [-3.78, 14.767, 16.924], [-3.967, 11.768, 17.268], [-4.206, 8.616, 17.133], [-6.589, 16.329, 17.268], [-6.724, 13.313, 16.958], [-9.26, 17.902, 16.855], [-9.78, 14.701, 17.053], [-11.978, 19.172, 16.91], [-12.942, 16.372, 17.201], [-14.812, 19.41, 16.874], [-15.23, 16.839, 15.149], [-5.406, 14.188, 19.505], [-5.709, 11.195, 19.505], [-2.686, 12.906, 19.505], [-8.127, 15.471, 19.505], [-8.43, 12.478, 19.505], [-10.848, 16.754, 19.505], [-11.15, 13.761, 19.505], [-13.569, 18.036, 19.505], [-10.546, 19.746, 19.505], [-16.29, 19.319, 19.505], [-13.267, 21.029, 19.505], [-3.895, 15.043, 21.962], [-4.197, 12.05, 21.962], [-4.5, 9.058, 21.962], [-6.616, 16.326, 21.962], [-6.918, 13.333, 21.962], [-9.337, 17.609, 21.962], [-9.639, 14.616, 21.962], [-12.058, 18.891, 21.962], [-12.36, 15.898, 21.962], [-14.778, 20.174, 21.962], [-15.081, 17.181, 21.962]]}, "work_of_adhesion_is_capped": "The calculated work to part is larger than the metal's own work of cohesion, so the work of adhesion is the latter. The work to part is the interface's, and a margin of under about 0.1 J/m² doesn't settle which would break first.", "notes_on_the_results": {"warnings": ["The first layer's atoms have moved sideways against one another by 1.0 Å in rms, so that layer has turned or rearranged under the rest of the film, and the results are for that structure.", "The interface on the other reconstruction lies within 0.1 J/m² of this one, which is too near to tell which would form. It has a height of 1.17 Å.", "The film lies on a reconstruction that, when bare, is 0.40 J/m² above the other. The work to part assumes that the face has time to rebuild as it's bared, and would be 2.44 J/m² if it hadn't.", "The lowest reconstruction that was found lies 0.05 J/m² below the bare slab to which the work to part is counted, but doesn't fit this cell. So the work may be up to that much too high. The searches were short, so there may be lower ones.", "In every placing that PET-MAD tried, some atom left its layer, so this interface is not abrupt."], "why_null": "work_to_part_by_PET_MAD_J_per_m2 and given_back_as_sides_relax_J_per_m2 weren't calculated for the slabs that give the work to part."}, "run_times": ["search of a film's placings with PET-MAD (104 atoms): 141 s on 16 vCPUs (AMD EPYC).", "r²SCAN+rVV10 relaxation of a slab, 5 runs (44 to 104 atoms): 25 to 409 s each on 16 vCPUs (AMD EPYC).", "r²SCAN+rVV10 single point of a bare slab, 2 runs (60 atoms): 29 to 30 s each on 16 vCPUs (Intel Xeon).", "r²SCAN+rVV10 single point of a bare film in the DFT code, 2 runs (44 atoms): 16 to 59 s each on 16 vCPUs (Intel Xeon).", "r²SCAN+rVV10 single point of a joined cell, 2 runs (104 atoms): 34 s each on 16 vCPUs (Intel Xeon).", "search of a film's placings with PET-MAD (104 atoms): 140 s on 16 vCPUs (AMD EPYC).", "r²SCAN+rVV10 relaxation of a joined cell (104 atoms): 96 s on 16 vCPUs (Intel Xeon).", "r²SCAN+rVV10 relaxation of a bare slab, 2 runs (60 atoms): 93 to 648 s each on 16 vCPUs (Intel Xeon).", "r²SCAN+rVV10 relaxation of a bare film in the DFT code, 2 runs (44 atoms): 54 to 951 s each on 16 vCPUs (Intel Xeon)."]}